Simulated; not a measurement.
{"formula": "BiNiTeO6", "space_group": "P-31c", "property": "surface energy and band edges", "of": {"face": "(0 0 0 1)", "termination": "half a plane of NiTe, with 3 O at 1.07 Å beneath it as cut"}, "method": {"name": "r²SCAN on a slab, with HSE06 for the band edges that are marked so", "program": "dft"}, "notes": ["The cut leaves half of one plane on each side, and a face that ends in a whole plane can have very different values.", "The cut breaks 13.3 Ni–O (1.89 to 2.06 Å) and 13.3 Te–O (1.90 to 1.95 Å) bonds per nm², for the two new faces together.", "The slab is bare and stoichiometric. A learned potential (PET-OMat) chose its cut and starting positions, from which r²SCAN relaxed it, with its middle held.", "The values leave out spin–orbit coupling.", "The remaining notes are on the crystal's structure and ground state.", "r²SCAN can choose the wrong magnetic order, or give one to a crystal that really has none."], "caution": "Some of these results are doubtful; see the notes after them.", "values": {"surface_energy_J_per_m2": null, "ionisation_energy_eV": null, "electron_affinity_eV": null}, "structure": {"cell": {"a": 5.107, "c": 10.032}, "sites": [["Bi", "2b", 0, 0, 0], ["Ni", "2c", "1/3", "2/3", 0.25], ["Te", "2d", "2/3", "1/3", 0.25], ["O", "12i", 0.0025, 0.3713, 0.6429]], "relaxed_in": "r²SCAN", "starting_structure": "a calculated one from the Alexandria database", "slab": {"atoms": 108, "thickness_A": 30.1, "surface_cell": {"a": 5.19, "b": 8.7, "gamma": 90.0}}}, "ground_state": {"method": "r²SCAN", "program": "dft", "energy_above_hull_meV_per_atom": 0, "magnetic_order": "antiferromagnetic", "kind_of_order_is_decided_in_this_method": false}, "notes_on_the_results": {"notes": ["The slab, or the cell that it's set against, may not have kept the crystal's state of spins and orbitals. So its figures are unreliable, and none is given as a value.", "In r²SCAN+U (U = 2.4 eV on Ni) the crystal is a metal. Here it's relaxed and cut without the U, which our slabs keep only for closed shells, or for magnets with a clear gap. The slab's d or f electrons may still have settled in other orbitals than the crystal's, which isn't checked directly.", "The remaining notes are on the crystal's structure and ground state.", "The magnetic order is undecided, since the lowest states are too close to rank with confidence.", "The gap depends on the order: in r²SCAN and on the same k-points, another state, with a net moment of 1.0 μB per formula unit, has a gap that is 0.50 eV narrower.", "A distortion to a lower symmetry strains the crystal by up to 2.1% and shifts atoms by up to 0.08 Å, which is averaged out in the structure that is given.", "Without a U, the gap in r²SCAN of a compound with moments on an open d shell can be several times too narrow."], "on_the_method": {"known_error": "None applies, since it gives no value."}}, "run_times": {"this_property": ["The learned potential PET-OMat, first guess at the structure, which DFT may not use (18 atoms): 10 s on 4 vCPUs (AMD EPYC).", "The learned potential PET-OMat, screening and relaxations of candidate slabs, 4 runs: from 2.0 min (at most 96 atoms, 1 face) to 10 min (at most 96 atoms, 11 faces) on 16 vCPUs (AMD EPYC), summing to 19 min.", "r²SCAN relaxation in a fixed cell, 8 runs (spin-polarised, cell with vacuum): from 3.7 min (72 atoms, 10 k-points, 9 steps) to 11 min (72 atoms, 15 k-points, 27 steps) on 16 vCPUs (AMD EPYC), summing to 54 min.", "r²SCAN single point, 16 runs (spin-polarised): from 33 s (18 atoms, 144 k-points) to 6.7 min (108 atoms, 24 k-points, cell with vacuum) on 16 vCPUs (AMD EPYC), summing to 35 min.", "r²SCAN single point with band energies, 5 runs (spin-polarised): from 17 s (18 atoms, 108 k-points, bands at 1 k-point) to 12 min (108 atoms, 24 k-points, bands at 29 k-points, cell with vacuum) on 16 vCPUs (AMD EPYC), summing to 33 min.", "r²SCAN single point with band energies (18 atoms, 30 k-points, bands at 1 k-point, spin-polarised): 20 s on 4 vCPUs (AMD EPYC).", "HSE06 single point with band energies (18 atoms, 30 k-points, bands at 5 k-points, spin-polarised): 65 s on 16 vCPUs (AMD EPYC).", "HSE06 single point, 4 runs (8 k-points, spin-polarised, cell with vacuum): from 7.8 min (54 atoms) to 14 min (72 atoms) on 16 vCPUs (AMD EPYC), summing to 44 min.", "Together these used 50 vCPU-hours.", "These runs were for 4 cuts of its faces together."]}}